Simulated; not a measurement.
{"formula": "KVO2(IO3)2·H2O", "space_group": "P2_12_12_1", "property": "effective masses", "method": {"name": "r²SCAN without spin–orbit coupling or phonons, as the bare bands' conductivity masses, averaged over each edge's carriers at 300 K", "program": "The DFT code and BoltzTraP2 26.3.1"}, "notes": ["A carrier's mass is the harmonic mean over directions.", "The distance to the next band is the least at one k-point, among the states within 0.1 eV of the edge.", "A density-of-states mass gives the effective density of states at 300 K, and can lie under the conductivity mass where a band isn't parabolic.", "Spin–orbit coupling on its heavy atoms can change the masses markedly.", "Values are capped at 50 mₑ. A heavier mass is only rough, and the interpolation's noise can make it far too light.", "Coordinates of k are in the reciprocal axes of the conventional cell.", "The remaining notes are on the crystal's structure and ground state.", "In a chromate or an alkali metal's vanadate, the gap in r²SCAN can be too wide, as four were by 15 to 23% in our tests."], "caution": "Some of these results are doubtful; see the notes after them.", "structure": {"cell": {"a": 5.864, "b": 8.71, "c": 16.571}, "sites": [["K", "4a", 0.186, 0.1683, 0.2577], ["V", "4a", 0.2056, 0.4971, 0.5908], ["H", "4a", -0.0141, 0.0626, 0.6708], ["H", "4a", 0.1357, 0.1742, 0.7239], ["I", "4a", 0.1439, 0.8709, 0.0653], ["I", "4a", 0.2249, 0.2633, 0.9013], ["O", "4a", 0.0545, 0.1651, 0.6716], ["O", "4a", 0.0202, 0.4784, 0.363], ["O", "4a", 0.0214, 0.8707, 0.6296], ["O", "4a", 0.078, 0.0915, 0.9468], ["O", "4a", 0.0824, 0.6789, 0.1065], ["O", "4a", 0.0879, 0.3424, 0.511], ["O", "4a", 0.1101, 0.381, 0.0528], ["O", "4a", 0.1716, 0.5295, 0.6859], ["O", "4a", 0.1926, 0.8171, 0.3057]], "relaxed_in": "r²SCAN", "starting_structure": "a measured one from the Crystallography Open Database"}, "values": {"electron_mass_mₑ": 21, "electron_masses_by_direction_mₑ": {"along a": 8.0, "along b": "over 50", "along c": "over 50"}, "electron_density_of_states_mass_mₑ": 21, "effective_density_of_conduction_states_at_300_K_per_cm3": 2.4e+21, "conduction_bottom_at": "near k = (0.4, 0, 0)", "distance_to_the_next_conduction_band_eV": 0.0, "hole_mass_mₑ": 12, "hole_masses_by_direction_mₑ": {"along a": 5.6, "along b": 22, "along c": 44}, "hole_density_of_states_mass_mₑ": 9.8, "effective_density_of_valence_states_at_300_K_per_cm3": 7.6e+20, "valence_top_at": "near k = (0, 0.42, 0)", "distance_to_the_next_valence_band_eV": 0.0}, "ground_state": {"method": "r²SCAN", "program": "dft", "energy_above_hull_meV_per_atom": 0, "magnetic_order": "none"}, "notes_on_the_results": {"notes": ["Electrons, whose edge lies at a point near k = (0.4, 0, 0): 7.99 mₑ along a, 120 along b and 130 along c, with a harmonic mean of 21.3. Their density-of-states mass, with all bands and valleys, is 20.9 mₑ. At the edge's own wavevector, the next band lies 0.02 eV higher. Among the states within 0.1 eV of the edge, that vertical distance falls to zero.", "HSE06 puts the conduction bottom at zone-boundary point k = (0.5, 0, 0), so the electrons' masses may differ from these.", "HSE06 puts the valence top at zone-boundary point k = (0, 0.5, 0), so the holes' masses may differ from these."], "on_the_method": {"known_error": "We have no test on bands as narrow as its electrons' and holes', whose masses depend strongly on the functional, and whose real carriers often hop as small polarons."}}, "run_times": {"this_property": ["r²SCAN single point with band energies, 5 runs (60 atoms, 12 k-points): from 15 s (bands at 2 k-points) to 8.2 min (bands at 320 k-points) on 16 vCPUs (Intel Xeon), summing to 17 min.", "BoltzTraP2, band interpolation and Boltzmann transport (60 atoms, 16 bands, 83 irreducible k-points): 4 s on 4 vCPUs (AMD EPYC).", "Together these used 4.5 vCPU-hours."]}}